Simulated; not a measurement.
{"formula": "CaMgSiO4", "space_group": "Pnma", "property": "surface energy and band edges", "of": {"face": "(1 1 0)", "termination": "SiO, with 2 O at 0.74 Å and O at 1.25 Å beneath it as cut"}, "method": {"name": "r²SCAN on a slab, with HSE06 for the band edges that are marked so", "program": "dft", "known_error": "In our tests on ten faces, ionisation energies were on average 0.4 eV off in HSE06 and 0.8 in r²SCAN, and up to 1.1 and 1.7 too low (MgO), and seven faces' affinities 0.3 and 0.4 eV off on average, and up to 0.9 and 1.2; the surface energy is untested."}, "notes": ["Those differ slightly, which adds to the error of any difference between the runs, and can by itself fail a check.", "The band edges are the crystal's own, and leave out the face's states in the gap.", "The cut isn't flat, but goes round some atoms.", "The cut breaks 9.7 Ca–O (2.29 to 2.48 Å), 6.5 Mg–O (2.08 to 2.18 Å) and 3.2 Si–O (1.64 Å) bonds per nm², for the two new faces together.", "The slab is bare and stoichiometric. A learned potential (PET-OMat) chose its cut and starting positions, from which r²SCAN relaxed it, with its middle held. A reconstruction may have been missed.", "The remaining notes are on the crystal's structure and ground state.", "The gap in r²SCAN is typically 20 to 30% too narrow, by our tests."], "caution": "Some of these results are doubtful; see the notes after them.", "structure": {"cell": {"a": 11.091, "b": 6.366, "c": 4.815}, "sites": [["Ca", "4c", 0.2236, 0.25, 0.4777], ["Mg", "4a", 0, 0, 0], ["Si", "4c", 0.4194, 0.25, 0.911], ["O", "4c", 0.0518, 0.25, 0.7476], ["O", "4c", 0.4232, 0.25, 0.2469], ["O", "8d", 0.1469, 0.5448, 0.2723]], "relaxed_in": "r²SCAN", "starting_structure": "a measured one from the Crystallography Open Database", "slab": {"atoms": 84, "thickness_A": 16.6, "surface_cell": {"a": 4.81, "b": 12.79, "gamma": 90.0}}}, "values": {"surface_energy_J_per_m2": 1.65, "ionisation_energy_eV": 6.94, "electron_affinity_eV": 1.48, "ionisation_energy_hse06_eV": 7.71, "electron_affinity_hse06_eV": 1.18, "gap_at_face_eV": 3.99, "filled_surface_states_above_valence_top_eV": 0.95, "empty_surface_states_below_conduction_bottom_eV": 0.52, "tensile_surface_stress_averaged_over_directions_N_per_m": -0.3, "outer_atoms_move_out_from_slab_middle_A": {"O": -0.06, "Si": -0.42}}, "ground_state": {"method": "r²SCAN", "program": "dft", "energy_above_hull_meV_per_atom": 0, "magnetic_order": "none"}, "notes_on_the_results": {"notes": ["The face's states suggest that broken Si–O bonds are left dangling, and a face that rebonds can have a far lower energy and other band edges.", "The remaining notes are on the crystal's structure and ground state.", "Learned potentials relaxed some other structures of this formula and put them higher, and DFT didn't calculate them, so one may still be lower."]}, "run_times": {"this_property": ["The learned potential PET-OMat, first guess at the structure, which DFT may not use (28 atoms): 9 s on 4 vCPUs (Intel Xeon).", "The learned potential PET-OMat, screening and relaxations of candidate slabs, 4 runs: from 2.3 min (at most 128 atoms, 1 face) to 8.7 min (at most 128 atoms, 13 faces) on 16 vCPUs (Intel Xeon), summing to 19 min.", "r²SCAN relaxation in a fixed cell (28 atoms, 12 k-points, cell with vacuum, 5 steps): 2.0 min on 4 vCPUs (AMD EPYC 7R43).", "r²SCAN relaxation in a fixed cell, 5 runs (cell with vacuum): from 33 s (56 atoms, 12 k-points, 4 steps) to 2.2 min (168 atoms, 4 k-points, 5 steps) on 16 vCPUs (AMD EPYC), summing to 6.3 min.", "r²SCAN single point, 5 runs: from 19 s (28 atoms, 60 k-points) to 48 s (28 atoms, 20 k-points, cell with vacuum) on 4 vCPUs, summing to 2.5 min.", "r²SCAN single point, 8 runs: from 21 s (56 atoms, 24 k-points) to 2.0 min (168 atoms, 6 k-points, cell with vacuum) on 16 vCPUs (AMD EPYC), summing to 7.6 min.", "r²SCAN single point with band energies, 3 runs (cell with vacuum): from 81 s (56 atoms, 20 k-points, bands at 22 k-points) to 4.8 min (168 atoms, 6 k-points, bands at 12 k-points) on 16 vCPUs (AMD EPYC), summing to 7.9 min.", "r²SCAN single point with band energies, 2 runs (28 atoms, bands at 1 k-point): 9 s (18 k-points) and 11 s (30 k-points) on 4 vCPUs (AMD EPYC).", "HSE06 single point (28 atoms, 18 k-points): 11 s on 16 vCPUs (AMD EPYC).", "HSE06 single point, 2 runs (cell with vacuum): 1.8 min (28 atoms, 6 k-points) and 7.8 min (56 atoms, 3 k-points) on 16 vCPUs (AMD EPYC).", "HSE06 single point (112 atoms, 4 k-points, cell with vacuum): 54 min on 32 vCPUs (AMD EPYC).", "Together these used 43 vCPU-hours.", "These runs were for 3 cuts of its faces together."]}}